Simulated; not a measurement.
{"formula": "TiVAl2", "space_group": "P4/mmm", "property": "Bader charges", "method": {"name": "r²SCAN, with Bader's analysis of the density", "program": "our DFT code", "known_error": "In our tests on over 100 crystals, our DFT code's and VASP's mean charges of an element differed by 0.01 e in the median, and by about 0.3 e at most, in perchlorates, where our DFT code's match a calculation with all the electrons."}, "notes": ["A Bader charge is not an oxidation state: in a salt it's usually smaller, and in an alloy it also counts how the atoms share the space.", "Our own script averages the atoms' charges, and gives any maximum of the density on a bond between two like atoms of a non-metal or metalloid to those atoms.", "Electrons between the atoms, as in an electride, count as an atom's unless the density has a maximum there."], "caution": "The crystal's structure or ground state is in some doubt; see the notes after the results.", "structure": {"cell": {"a": 2.781, "c": 7.956}, "sites": [["Ti", "1a", 0, 0, 0], ["V", "1b", 0, 0, 0.5], ["Al", "2h", 0.5, 0.5, 0.2563]], "relaxed_in": "r²SCAN", "starting_structure": "a calculated one from the Materials Project"}, "values": {"mean_charges_e": {"Ti": 0.73, "V": 0.25, "Al": -0.49}, "mean_basin_volumes_Å3": {"Ti": 12.8, "V": 14.1, "Al": 17.3}}, "ground_state": {"method": "r²SCAN", "program": "our DFT code", "energy_above_hull_meV_per_atom": 28, "magnetic_order": "antiferromagnetic"}, "notes_on_the_results": {"notes": ["The remaining notes are on the crystal's structure and ground state.", "Only some starts reach its moments, and DFT often gives such a metal moments that the real one lacks, so this one's may not be real."]}, "run_times": {"this_property": ["Our DFT code, r²SCAN single point with Bader charges (8 atoms, 810 k-points, spin-polarised): 52 s on 4 vCPUs (AMD EPYC)."]}}